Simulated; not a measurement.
{"formula": "GeO2", "space_group": "Ama2", "property": "Seebeck coefficient against doping and temperature", "of": {"carriers": "electrons"}, "method": {"name": "Boltzmann equation at a constant relaxation time, on HSE06's bands with spin–orbit coupling, as our own script fitted them to its levels and r²SCAN's", "program": "The DFT code and BoltzTraP2 26.3.1", "known_error": "In our only tests with gaps over 1 eV in r²SCAN, on three oxides and TiCoSb, whose gaps reach 2.2 eV, it fell short of all 14 measured coefficients, typically by a third. Our checks add no k-points between the lines that a note describes, so a value can occasionally be off by several times what they show, above all where many bands cross near an edge, as in a supercell."}, "notes": ["Each mass is that of one parabolic band with as many electrons and the same conductivity or Seebeck coefficient.", "The values without an axis are for grains of all orientations side by side.", "While one sign of carrier conducts, the coefficient depends on how the relaxation time changes with energy, and not on its length. The second set of values has scattering in proportion to the density of states, which in doped crystals missed measurements by more, nearly always falling short, and sometimes had the wrong sign.", "The highest power factor is sought among the dopings of 10¹⁷ to 10²¹ per cm³ that give the coefficient the carriers' own sign, and leave the Fermi level within 0.5 eV of the gap.", "Doping only moves the Fermi level in the static crystal's bands, which is crude at 10²¹ per cm³. Phonon drag and polarons are left out, and whether the crystal can be so doped or so heated isn't calculated.", "The remaining notes are on the crystal's structure and ground state.", "The gap in r²SCAN is typically 20 to 30% too narrow, by our tests."], "structure": {"cell": {"a": 8.597, "b": 8.957, "c": 5.077}, "sites": [["Ge", "8c", 0.0637, 0.1642, 0], ["O", "4a", 0, 0, 0.1516], ["O", "4b", 0.25, 0.1524, 0.8664], ["O", "8c", 0.0639, 0.3032, 0.2396]], "relaxed_in": "r²SCAN", "starting_structure": "a calculated one from the Alexandria database"}, "values": {"net_doping_per_cm3": [1e+18, 1e+19, 1e+20, 1e+21], "seebeck_coefficient_microvolt_per_K": {"300 K": [-400, -210, -67, null], "600 K": [-490, -295, -122, null], "900 K": [-544, -347, -163, null]}, "seebeck_coefficient_with_scattering_by_density_of_states_microvolt_per_K": {"300 K": [-356, -169, -43, null], "600 K": [-443, -249, -86, null], "900 K": [-495, -299, -121, null]}, "seebeck_coefficient_by_axis_microvolt_per_K": {"a": {"300 K": [-400, null, -67, null], "600 K": [-490, -295, -122, null], "900 K": [-544, -347, -164, null]}, "b": {"300 K": [-400, -210, -67, null], "600 K": [-490, -295, -121, null], "900 K": [-544, -347, -163, null]}, "c": {"300 K": [null, null, -67, null], "600 K": [-490, -295, -122, null], "900 K": [-544, -347, -164, null]}}, "conductivity_over_relaxation_time_1e18_per_ohm_m_s": {"300 K": [0.057, 0.57, 5.5, null], "600 K": [0.056, 0.56, 5.4, null], "900 K": [0.054, 0.54, 5.3, null]}, "conductivity_over_relaxation_time_by_axis_1e18_per_ohm_m_s": {"a": {"300 K": [0.059, null, 5.6, null], "600 K": [0.057, 0.57, 5.6, null], "900 K": [0.056, 0.56, 5.4, null]}, "b": {"300 K": [0.059, 0.58, 5.6, null], "600 K": [0.057, 0.57, 5.5, null], "900 K": [0.056, 0.56, 5.4, null]}, "c": {"300 K": [null, null, 5.2, null], "600 K": [0.053, 0.53, 5.1, null], "900 K": [0.052, 0.52, 5.0, null]}}, "fermi_level_above_the_conduction_band_bottom_eV": {"300 K": [-0.06, 0.01, 0.15, null], "600 K": [-0.17, -0.04, 0.14, null], "900 K": [-0.3, -0.11, 0.12, null]}, "conductivity_mass_in_electron_masses": {"300 K": [0.49, 0.49, 0.51, null], "600 K": [0.5, 0.51, 0.52, null], "900 K": [0.52, 0.52, 0.53, null]}, "seebeck_mass_in_electron_masses": {"300 K": [0.48, 0.48, 0.49, null], "600 K": [0.49, 0.49, 0.49, null], "900 K": [0.49, 0.49, 0.5, null]}, "highest_power_factor_over_relaxation_time_1e10_W_per_m_K2_s": {"300 K": 2.9, "600 K": 8.0, "900 K": 14}, "doping_at_that_power_factor_per_cm3": {"300 K": 3e+19, "600 K": 8e+19, "900 K": 2e+20}, "seebeck_coefficient_at_that_power_factor_microvolt_per_K": {"300 K": -132, "600 K": -134, "900 K": -135}, "gap_of_these_bands_eV": 5.72}, "ground_state": {"method": "r²SCAN", "program": "dft", "energy_above_hull_meV_per_atom": 80, "magnetic_order": "none"}, "notes_on_the_results": {"notes": ["The bands are r²SCAN's, corrected by a fit to HSE06's own levels at 42 k-points. Near the edges the fit misses a point that is left out of it by about 5 meV, on average.", "The bands have a gap of 5.72 eV, against a gap of 4.48 eV in r²SCAN with spin–orbit coupling.", "Within 0.3 eV of their bottom, the conduction bands have minima at Γ (one valley).", "The sums count the calculated bands' states within 1.2 eV of the band edges, with BoltzTraP2's limit on the Fermi function's argument (fd._FD_XMAX) set to 60. For the second set, our script finds the mean squared velocity at each energy in bins of 0.005 meV, on up to eight randomly shifted k-meshes.", "BoltzTraP2 interpolated the bands from 344 k-points that symmetry leaves distinct, and misses further points near the edges by about 1 meV. The crystal's lattice planes lie up to 8.6 Å apart, so each k-point near a band edge was put on a line of 12 across the zone, at right angles to those planes. As a check, the sums were repeated with lines of half as many, and with a Fourier series that is smoother from one line to the next, each time with other random shifts. That changes the given tables of Seebeck coefficients and conductivities by 5% or less, with a coefficient's size taken as at least 86 μV/K and at most 500. Any that it changes by over 5%, or doesn't give, is null, as is an axis's coefficient wherever its conductivity is. So is any mass or power factor that rests on one, or itself changes by over 10%, or whose best doping isn't settled.", "A Seebeck coefficient is also null where the Fermi level would lie over 0.5 eV beyond the gap, which wasn't calculated.", "The remaining notes are on the crystal's structure and ground state.", "The crystal lies 80 meV per atom above another structure of this formula, one from the Materials Project in space group P4_2/mnm."]}, "run_times": {"this_property": ["r²SCAN+SOC single point with band energies, 4 runs (12 atoms, 48 k-points): from 11 s (bands at 11 k-points) to 27 s (bands at 70 k-points) on 16 vCPUs (Intel Xeon), summing to 74 s.", "r²SCAN+SOC single point with band energies (12 atoms, 48 k-points, bands at 3 k-points): 33 s on 4 vCPUs (Intel Xeon).", "Gaussian-process model of a hybrid's correction to the bands, 3 runs: 1 to 2 s each on 4 vCPUs (AMD EPYC), summing to 4 s.", "HSE06+SOC single point with band energies, 2 runs (12 atoms, 24 k-points, light settings): 3.1 min (bands at 13 k-points) and 3.5 min (bands at 18 k-points) on 16 vCPUs (Intel Xeon).", "r²SCAN+SOC single point with band energies, 2 runs (12 atoms, 48 k-points, bands at 122 k-points): 66 to 69 s each on 16 vCPUs (Intel Xeon).", "BoltzTraP2, band interpolation and Boltzmann transport, 3 runs (12 atoms, 28 bands): from 34 s to 59 s (both of those: 344 irreducible k-points) on 4 vCPUs (AMD EPYC), summing to 2.2 min.", "BoltzTraP2, band interpolation and search for valleys (12 atoms, 28 bands, 106 irreducible k-points): 5 s on 4 vCPUs (AMD EPYC).", "Together these used 2.9 vCPU-hours."]}}